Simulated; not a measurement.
{"formula": "Sb(SO4)2", "space_group": "P-3m1", "property": "Mössbauer parameters", "of": {"nucleus": "121Sb"}, "method": {"name": "r²SCAN+rVV10", "program": "dft", "known_error": "In our tests its isomer shifts missed 16 measured ones by 0.5 mm/s on average, and its quadrupole couplings missed 83 measured ones of various elements, three of them Sb's, by 10% in the median."}, "notes": ["The parameters are for atoms at rest. Velocities are for the γ ray of 37.13 keV. The coupling is eQVzz, for the ground level's tabulated quadrupole moment Q of −543 mb (Stone, IAEA, INDC(NDS)-0833, 2021).", "The isomer shift is against InSb, from the density at the nucleus by a straight line that is fitted to the measured shifts of 16 sites. In our tests that line put InSb itself at +0.47 mm/s, and not at zero. How well it ranks similar crystals hasn't been tested.", "Spin–orbit coupling is left out, which can move the gradients at and beside Sb. In our tests it moved some heavy elements' by next to nothing, and Bi's in Bi₂Se₃ by over half."], "caution": "The crystal's structure or ground state is in some doubt; see the notes after the results.", "values": {"sites": {"Sb": {"isomer_shift_mm_per_s": -3.26, "quadrupole_coupling_mm_per_s": -2.57, "Vzz_1e21_V_per_m2": 5.87, "asymmetry": 0, "Vzz_axis": "along c"}}}, "structure": {"cell": {"a": 5.312, "c": 5.919}, "sites": [["Sb", "1a", 0, 0, 0], ["S", "2d", "1/3", "2/3", 0.3021], ["O", "2d", "1/3", "2/3", 0.5424], ["O", "6i", 0.1814, 0.8186, 0.21]], "relaxed_in": "r²SCAN+rVV10", "starting_structure": "a calculated one from the Alexandria database"}, "ground_state": {"method": "r²SCAN+rVV10", "program": "dft", "energy_above_hull_meV_per_atom": 101, "magnetic_order": "none"}, "notes_on_the_results": {"notes": ["By Löwdin's projections, Sb's valence shell holds 1.41 s and 1.51 p electrons, of which the p orbital along the axis of Vzz holds 0.48 electrons, and the two across it 0.51 each on average. These counts move charge from anions to cations, so they compare only between sites with like neighbours, and to about 0.03 electron. In our tests an imbalance of under 0.2 electron followed the gradient poorly. In a few test crystals an s electron was worth about −19 mm/s of shift, and a p electron +1.", "The remaining notes are on the crystal's structure and ground state.", "Another structure of this formula, one from the Materials Project in space group Pbca, whose strongest bonds, judged by their lengths, form a three-dimensional network, lies 64 meV per atom below the crystal.", "The ground state's Fermi level lies about 1.2 eV above a gap of about 0.6 eV, with 1 electron between them for every 11 atoms, and about 0.4 eV below a gap of about 3.3 eV, with 1 hole between them for every 11 atoms.", "By the formula's charges, its Sb has a partly filled s shell, so in the real crystal those ions may split into two valences and open a gap. In our tests BaBiO₃, SrBiO₃ and BiO₂ were metals with one Bi site, but had gaps in lower forms with two."]}, "run_times": {"this_property": ["r²SCAN+rVV10 single point with electric field gradients, 2 runs (11 atoms): 5 s (900 k-points) and 6 s (1,617 k-points) on 16 vCPUs (AMD EPYC).", "r²SCAN+rVV10 single point (11 atoms, 900 k-points): 9 s on 16 vCPUs (AMD EPYC).", "Together these used 5.3 vCPU-minutes."]}}